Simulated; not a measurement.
{"formula": "ScInO", "space_group": "R-3m", "property": "electron–phonon coupling and superconductivity", "method": {"name": "An attempt at harmonic phonons and their coupling to the electrons by linear response in r²SCAN, without spin–orbit coupling, and then at the isotropic Eliashberg equations, with an assumed μ* of 0.13, the conventional value (arXiv:cond-mat/9604124), which we take at the phonons' root mean square energy", "program": "dft", "known_error": "In our tests, several metals that have been made had an imaginary phonon in PBEsol, and of the 48 that didn't, three had one in r²SCAN."}, "notes": ["The DFT code relaxed the crystal again in r²SCAN, where its volume is the same. Linear response gave its harmonic phonons and their coupling to the electrons, on a mesh that stands for a supercell 13 Å wide. The electrons' smearing of 0.4 eV, with which the phonons were calculated, can hide a weak charge-density wave. For the sums over the Fermi surface, the phonons and their coupling were interpolated onto a much denser mesh."], "caution": "Some of these results are doubtful; see the notes after them.", "values": {"electron_phonon_coupling_lambda": null, "superconducting_temperature_K": null}, "structure": {"cell": {"a": 3.458, "c": 30.634}, "sites": [["Sc", "6c", 0, 0, 0.1223], ["In", "6c", 0, 0, 0.3719], ["O", "6c", 0, 0, 0.1951]], "relaxed_in": "r²SCAN", "starting_structure": "a calculated one from the Alexandria database"}, "ground_state": {"method": "r²SCAN", "program": "dft", "energy_above_hull_meV_per_atom": 102, "magnetic_order": "none"}, "notes_on_the_results": {"notes": ["No value is given. Its phonons are real at the calculated wavevectors but come out imaginary between them, as they do in a crystal that is nearly unstable, or on a mesh that is too coarse. One such is 2.1i meV, which may be a real instability or the interpolation's fault. There were 4 runs, in which the phonons' mesh, the k-points and the Fermi surface's mesh stood for supercells of the following widths. At 13, 39 and 104 Å, some phonons came out imaginary between the calculated wavevectors, and λ was 1.24. At 14, 29 and 114 Å, some phonons came out imaginary between the calculated wavevectors. At 17, 35 and 104 Å, the same happened. At 22, 45 and 135 Å, the same happened. No larger mesh was tried, by our limits on a calculation's memory and time. The last run that gave numbers is the one at 13, 39 and 104 Å.", "The run's numbers follow all the same. They may be far off.", "Coupling: λ = 1.24, with 0.43 states per eV per atom at r²SCAN's Fermi level. The phonons that couple have a logarithmic mean of 7.3 meV and a root mean square of 16.7 meV, so λ⟨ω²⟩ = 347 meV². That product goes inversely as the mass of the atoms that move, so it weighs light atoms most, and compares the strength of scattering only between crystals of like masses. The highest phonon is 69.4 meV.", "Phonons under 6.2 meV give half of λ. By wavevector, the 23% of the zone that couples most strongly gives half. The three lowest of the 18 branches give 63%. By the atoms that move, Sc gives 0.15, In gives 0.99 and O gives 0.10.", "Transition: the isotropic Eliashberg equations give 6.9 K with an assumed repulsion of μ* = 0.13 at the phonons' root mean square energy, 8.0 K with 0.10 and 5.9 K with 0.16. McMillan's formula gives 7.0 K, and Allen and Dynes's 7.7 K.", "The anisotropic equations, which let the gap vary over the Fermi surface as it can in a clean crystal, and follow the density of states away from the Fermi level, give 7.3 K. At a quarter of that temperature, the middle 90% of the states at the Fermi level have gaps of 1.09 to 1.54 meV, a spread of 35% of their mean.", "The coupling makes the electrons 1 + λ = 2.24 times as heavy, and with that their heat capacity over the temperature is γ = 6.77 mJ/(mol K²) per formula unit. The bands alone give a plasma energy of E = 4.6 eV and a Fermi speed of v = 0.58 × 10⁶ m/s, in the mean over directions. Without defects, the London penetration depth is then ħc√(1 + λ)/E = 64 nm. Mitrović's fit gives a superconducting gap of Δ = 1.2 meV for the isotropic transition, and so a coherence length of ħv/(πΔ(1 + λ)) = 45 nm.", "With an eighth of the points on the mesh for the Fermi surface, λ comes out 1% lower, and the transition 0.1 K lower. The full mesh's density of states is within 3% of the converged one. These numbers are from the run at 13, 39 and 104 Å. At q = (0, 0, 1.5) and q = (0.5, 0, 0.5) in the reciprocal axes of the cell that is given, where a distortion would double the primitive cell, the phonons are merely interpolated, so an instability there could be missed. The usual correction of the interpolated phonons, from a finer mesh of k-points, couldn't be had, so they are interpolated plainly, which can put λ a fifth or more off.", "The Fermi level lies on a narrow peak, where the density of states is 32% above its mean over about 0.2 eV either way. The smeared phonons don't feel that peak, and scattering would wash it out, so λ may be too high."]}, "run_times": {"this_property": ["r²SCAN single point, 2 runs (6 atoms): 7 s (100 k-points) and 7 s (784 k-points) on 4 vCPUs (Intel Xeon).", "r²SCAN relaxation, 2 runs (6 atoms): 7 s (432 k-points, 6 steps) and 17 s (784 k-points, 4 steps) on 4 vCPUs.", "r²SCAN DFPT electron–phonon coupling with its ground state, Boltzmann resistivity and Eliashberg equations (6 atoms, 432 k-points, 16-point q-mesh, 8,192-point fine k- and q-mesh): 10 min on 60 vCPUs (AMD EPYC).", "r²SCAN DFPT electron–phonon coupling with its ground state, Boltzmann resistivity and Eliashberg equations, completed despite an imaginary phonon, 3 runs (6 atoms): from 8.7 min (392 k-points, 49-point q-mesh, 10,584-point fine k- and q-mesh) to 1.7 h (800 k-points, 100-point q-mesh, 21,600-point fine k- and q-mesh) on 60 vCPUs, summing to 2.1 h.", "Together these used 139 vCPU-hours."]}}